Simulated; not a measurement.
{"formula": "Ni4Rh", "space_group": "I4/mmm", "property": "magnetic ground state among collinear orders", "method": {"name": "r²SCAN", "program": "dft", "known_error": "On metals of V to Ni other than oxides and halides in our tests, it told rightly whether a magnet has a net moment or is an antiferromagnet in 82 of 96, made strong magnets' net moments 14% too large on average, and gave moments to 13 of 22 that have no magnetic order. Its competing phases and elements may have used any of our builds. Put on one zero, their energies agreed within 0.13 meV per atom in nine of ten, but about one magnetic run in fifty ended in another state."}, "notes": ["The moments are spins alone, and a site's is that within a sphere whose radius is about 0.4 of its atom's shortest bond.", "A label such as Ni1 counts that element's sites, in the structure's order.", "Moments that are too large can reverse the polarisation's sign, as they do in iron.", "In our tests r²SCAN made most magnetic metals' net moments too large, a few by over half. A weak moment can be several times too large, and even a large one may not be real."], "caution": "Some of these results are doubtful; see the notes after them.", "structure": {"cell": {"a": 2.545, "c": 17.491}, "sites": [["Ni", "4e", 0, 0, 0.2025], ["Ni", "4e", 0, 0, 0.394], ["Rh", "2a", 0, 0, 0]], "relaxed_in": "r²SCAN", "starting_structure": "a calculated one from the Alexandria database"}, "values": {"magnetic_order": "ferromagnetic", "kind_of_order_is_decided_in_this_method": true, "net_moment_μB_per_formula_unit": 3.96, "magnetisation_T": 0.81, "site_moments_μB": {"Ni1": 0.83, "Ni2": 0.87, "Rh": 0.86}, "spin_polarisation_at_fermi_level_percent": -70, "list_of_orders": [{"order": "parallel spins", "energy_meV_per_magnetic_atom": 0}, {"order": "spins opposed in all of the Ni1–Ni1 pairs at 2.45 Å and none of the Ni1–Ni2 pairs at 2.47 Å", "energy_meV_per_magnetic_atom": 35}, {"order": "spins opposed in none of the Ni1–Ni1 pairs at 2.45 Å and all of the Ni1–Ni2 pairs at 2.47 Å (0.5 to 0.8 μB on Ni)", "energy_meV_per_magnetic_atom": 67}]}, "ground_state": {"method": "r²SCAN", "program": "dft", "energy_above_hull_meV_per_atom": 30}, "notes_on_the_results": {"notes": ["By their coarse meshes of k-points, the list's energies can be several meV off.", "The polarisation is averaged over about 0.1 eV, and is negative since it favours the minority spin.", "The crystal lies 30 meV per atom above another structure of this formula, one from Alexandria in space group I4/m.", "This is the lowest state found from 19 collinear starts. The list's distances and energies, per Ni or Rh atom, are from rougher runs with fewer k-points, on the structure relaxed from parallel spins. With the two compared states relaxed and with the full k-points, the best other state lies 35 meV per Ni or Rh atom higher. The list leaves out further states, from +86 up.", "The ground state leaves out spin–orbit coupling, which is strong on Rh, and can change or remove the moments, and with them the order and any gap."]}}